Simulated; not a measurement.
{"formula": "Sr4Zn2Ga", "space_group": "R-3m", "property": "orbital make-up of the electronic states", "method": {"name": "r²SCAN, with Löwdin's projections of the states", "program": "our DFT code", "known_error": "In our tests on 61 crystals, our DFT code and VASP agreed within 0.05 eV on a centre and 1 point on a share nine times in ten, but another choice of orbitals often changes a share by 10 to 60% of itself, and typically moves a centre by 0.1 eV, or by 0.3 for an early metal's d and 0.7 for a metal's p."}, "notes": ["Our DFT code projects the states on free atoms' orbitals, made orthogonal by Löwdin's method, and our own script averages over energy, so counts and shares are approximate.", "A shell's centre is the mean energy of the middle 80% of its filled states, over all its element's atoms, and its marks are the means around their 10% and 90% points. Its count includes its share of the bonds, so a formally empty shell has one too.", "In our tests against measurement (in arXiv:1505.05245 and arXiv:2007.11150), r²SCAN put the d states of Zn and Cd 1.6 to 3.2 eV too high.", "Energies are from the Fermi level, and states are counted down to −17 eV. A shell may have gaps between its marks, so its centre is a mean and needn't be a level. Weight in a distant band can pull a mark far out, and the centre too.", "Densities of states are of both spins, and are converged to about 5%, except beside narrow peaks and in dips. Those at the Fermi level are averaged over about 0.1 eV, so beside a steep edge they take in its tail.", "The rest of the states lies in shells that aren't named, such as most elements' outer s, or in no orbital, as between the atoms. Most metals' empty p shells aren't projected on, so their neighbours' counts and shares take in part of that weight.", "The empty d shell of Sr is projected on for the shares, and not for the counts.", "The d shell of Sr is wide enough to take in part of the neighbours' states, so its weight at the Fermi level can be too high."], "structure": {"cell": {"a": 5.493, "c": 27.083}, "sites": [["Sr", "6c", 0, 0, 0.1231], ["Sr", "6c", 0, 0, 0.3737], ["Zn", "6c", 0, 0, 0.2506], ["Ga", "3a", 0, 0, 0]], "relaxed_in": "r²SCAN", "starting_structure": "a calculated one from the Alexandria database"}, "values": {"filled_shells": {"Zn 3d": {"electrons_per_atom": 10.0, "centre_eV": -7.36, "lower_mark_eV": -7.4, "upper_mark_eV": -7.3}, "Ga 4s": {"electrons_per_atom": 1.7, "centre_eV": -5.63, "lower_mark_eV": -6.4, "upper_mark_eV": -3.2}, "Ga 4p": {"electrons_per_atom": 3.4, "centre_eV": -1.07, "lower_mark_eV": -2.8, "upper_mark_eV": -0.4}}, "states_at_the_fermi_level_per_eV_per_atom": 0.74, "mean_states_per_eV_per_atom_in_ranges_from_the_fermi_level": {"−1.5 to 0 eV": 0.68, "−0.3 to 0 eV": 0.55, "0 to 0.3 eV": 0.75, "0 to 1.5 eV": 0.73}, "shares_at_the_fermi_level_percent": {"Sr 4d": 66, "Ga 4p": 6, "Ga 4s": 2, "the rest": 27}, "states_at_the_fermi_level_per_eV_per_atom_of_its_element": {"Sr 4d": 0.85, "Zn 3d": 0.004, "Ga 4s": 0.079, "Ga 4p": 0.3}}, "ground_state": {"method": "r²SCAN", "program": "our DFT code", "energy_above_hull_meV_per_atom": 68, "magnetic_order": "none"}, "notes_on_the_results": {"notes": ["Within 1.5 eV of the Fermi level the density of states, per eV and atom and averaged over about 0.1 eV, is highest (1.00) at +1.15 eV. It stays above half of that from −0.18 to +1.38 eV. Within 1.5 eV of the Fermi level it is lowest (0.34) at −0.30 eV."]}, "run_times": {"this_property": ["Our DFT code, r²SCAN single point with density of states, 2 runs (7 atoms, 8×8×8 k-mesh, 14×14×14 k-mesh for the density of states): 23 to 32 s each on 16 vCPUs (AMD EPYC).", "Of these, the runs added for the analysis of the shells (methods run: r²SCAN) used 8.5 vCPU-minutes.", "Of these, the runs added for the analysis of the Fermi level (methods run: r²SCAN) used 6.1 vCPU-minutes.", "A calculation may also rest on runs that weren't added for it."]}}